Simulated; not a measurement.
{"formula": "C7H6AgN5", "space_group": "P2_1/c", "property": "band gap", "method": {"name": "HSE06, without phonons or spin–orbit coupling, but for the values that name the coupling", "program": "dft", "known_error": "In our tests on 80 compounds of Cu or Ag, HSE06 missed the measured gap by 0.35 eV on average, and was usually too narrow."}, "notes": ["Coordinates of k are in the reciprocal axes of the conventional cell."], "values": {"band_gap_eV": 3.86, "gap_type": "direct", "valence_top_at": "Γ", "conduction_bottom_at": "Γ", "least_direct_gap_eV": 3.86, "band_gap_with_spin_orbit_eV": 3.85}, "structure": {"cell": {"a": 9.587, "b": 6.454, "c": 12.565, "beta": 106.68}, "sites": [["Ag", "4e", 0.0883, 0.1836, 0.285], ["C", "4e", 0.1314, 0.226, 0.5461], ["C", "4e", 0.2878, 0.1977, 0.5839], ["C", "4e", 0.3547, 0.1197, 0.6903], ["C", "4e", 0.3759, 0.248, 0.0167], ["C", "4e", 0.4081, 0.6567, 0.8378], ["C", "4e", 0.4744, 0.7303, 0.9454], ["C", "4e", 0.4959, 0.6009, 0.7705], ["N", "4e", 0.0464, 0.2365, 0.1119], ["N", "4e", 0.0479, 0.2246, 0.4405], ["N", "4e", 0.09, 0.7143, 0.4551], ["N", "4e", 0.0892, 0.737, 0.5571], ["N", "4e", 0.2575, 0.6372, 0.7987], ["H", "4e", 0.2055, 0.7153, 0.8466], ["H", "4e", 0.2158, 0.6678, 0.7158], ["H", "4e", 0.2876, 0.0701, 0.7422], ["H", "4e", 0.3268, 0.1838, 0.9346], ["H", "4e", 0.4071, 0.7279, 0.4983], ["H", "4e", 0.4454, 0.5417, 0.6877]], "relaxed_in": "r²SCAN+rVV10", "starting_structure": "a measured one from the Crystallography Open Database"}, "ground_state": {"method": "r²SCAN+rVV10", "program": "dft", "energy_above_hull_meV_per_atom": 246, "band_gap_eV": 3.07, "magnetic_order": "none"}, "notes_on_the_results": {"notes": ["The valence bands are as high at a point near k = (0.2, 0.17, 0.03), to within 0.01 eV.", "The gap with spin–orbit coupling is HSE06's, less the 0.01 eV that the coupling takes from the gap in r²SCAN on this structure.", "The remaining notes are on the crystal's structure and ground state.", "Its volume ends 7% smaller than in the measured structure from which it began. The calculation leaves out thermal and zero-point expansion."]}, "run_times": {"this_property": ["HSE06 single point with band energies (76 atoms, 8 k-points, bands at 6 k-points): 40 s on 32 vCPUs (AMD EPYC).", "r²SCAN single point, 2 runs (76 atoms): 7 s (12 k-points) and 18 s (48 k-points) on 16 vCPUs (AMD EPYC).", "r²SCAN single point with band energies, 3 runs (76 atoms, 12 k-points): from 15 s (bands at 20 k-points) to 23 s (bands at 45 k-points) on 16 vCPUs, summing to 55 s.", "r²SCAN+SOC single point with band energies (76 atoms, 12 k-points, with a search for the band edges over many further k-points): 41 s on 16 vCPUs (AMD EPYC).", "Together these used 54 vCPU-minutes.", "Of these, the runs added for a study of the band edges with spin–orbit coupling (methods run: r²SCAN, r²SCAN+SOC) used 32 vCPU-minutes.", "A calculation may also rest on runs that weren't added for it."]}}